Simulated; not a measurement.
{"formula": "LiAuCl4", "space_group": "C2/c", "property": "band gap", "method": {"name": "HSE06, without phonons or spin–orbit coupling, but for the values that name the coupling", "program": "dft", "known_error": "In our one test on a compound with trivalent Cu, Ag or Au, the mixed-valent AgO, HSE06's gap was a few tenths of an eV narrower than the measured one, though it often overstates other metals' gaps between d levels."}, "notes": ["If this gap lies between the filled and the empty d levels of Au, excitations within that shell can absorb light far below it.", "The change that spin–orbit coupling makes to the gap is from HSE06 made self-consistent with it.", "Coordinates of k are in the reciprocal axes of the conventional cell."], "caution": "The crystal's structure or ground state is in some doubt; see the notes after the results.", "structure": {"cell": {"a": 12.579, "b": 3.804, "c": 12.622, "beta": 115.18}, "sites": [["Li", "4e", 0, 0.417, 0.25], ["Au", "4a", 0, 0, 0], ["Cl", "8f", 0.1114, 0.0685, 0.8959], ["Cl", "8f", 0.1365, 0.3151, 0.1543]], "relaxed_in": "r²SCAN+rVV10", "starting_structure": "a calculated one, made by putting other elements into a structure from the Materials Project or the Crystallography Open Database and relaxing it with the learned potential PET-OMat"}, "values": {"band_gap_eV": 2.6, "gap_type": "indirect", "valence_top_at": "Γ", "conduction_bottom_at": "zone-boundary point k = (1, 0, 0)", "least_direct_gap_eV": 2.7, "least_direct_gap_at": "zone-boundary point k = (1, 0, 0)", "band_gap_with_spin_orbit_eV": 2.62, "least_direct_gap_with_spin_orbit_eV": 2.69}, "ground_state": {"method": "r²SCAN+rVV10", "program": "dft", "energy_above_hull_meV_per_atom": 0, "band_gap_eV": 1.64, "band_gap_with_spin_orbit_eV": 1.64, "magnetic_order": "none"}, "notes_on_the_results": {"notes": ["In hindsight, the test on AgO probably shows no error of HSE06's.", "The remaining notes are on the crystal's structure and ground state.", "The crystal's relaxation moved far from the starting structure."]}, "run_times": {"this_property": ["HSE06 single point with band energies, 2 runs (12 atoms): 16 s (25 k-points, bands at 2 k-points) and 21 s (36 k-points, bands at 5 k-points) on 16 vCPUs (Intel Xeon).", "HSE06+SOC single point with band energies (12 atoms, 25 k-points, bands at 2 k-points): 92 s on 16 vCPUs (Intel Xeon).", "Together these used 34 vCPU-minutes."]}}